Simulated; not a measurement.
{"formula": "Nb4Rh5As5", "space_group": "I-4", "property": "effective masses", "method": {"name": "r²SCAN without spin–orbit coupling or phonons, as the bare bands' conductivity masses, averaged over each edge's carriers at 300 K", "program": "The DFT code and BoltzTraP2 26.3.1", "known_error": "We have no test on the edges of a gap that may lie between d levels, whose masses depend strongly on the functional."}, "notes": ["A carrier's mass is the harmonic mean over directions.", "The distance to the next band is the least at one k-point, among the states within 0.1 eV of the edge.", "Coordinates of k are in the reciprocal axes of the conventional cell."], "values": {"electron_mass_mₑ": 0.6, "electron_masses_by_direction_mₑ": {"in the ab plane": 0.91, "along c": 0.35}, "electron_density_of_states_mass_mₑ": 1.1, "effective_density_of_conduction_states_at_300_K_per_cm3": 2.7e+19, "conduction_bottom_at": "zone-boundary point k = (0.5, 0.5, 0)", "distance_to_the_next_conduction_band_eV": 0.4, "hole_mass_mₑ": 2.0, "hole_masses_by_direction_mₑ": {"in the ab plane": 3.6, "along c": 1.0}, "hole_density_of_states_mass_mₑ": 6.2, "effective_density_of_valence_states_at_300_K_per_cm3": 3.9e+20, "valence_top_at": "zone-boundary point k = (0.5, 0, 0.5)", "distance_to_the_next_valence_band_eV": 0.01}, "structure": {"cell": {"a": 9.31, "c": 5.96}, "sites": [["Nb", "8g", 0.0991, 0.2008, 0.2519], ["Rh", "2a", 0, 0, 0], ["Rh", "8g", 0.1063, 0.7108, 0.4863], ["As", "2c", 0, 0.5, 0.25], ["As", "8g", 0.0935, 0.2102, 0.7534]], "relaxed_in": "r²SCAN", "starting_structure": "a calculated one from the Open Quantum Materials Database"}, "ground_state": {"method": "r²SCAN", "program": "dft", "energy_above_hull_meV_per_atom": 17, "magnetic_order": "none"}, "notes_on_the_results": {"notes": ["The remaining notes are on the crystal's structure and ground state.", "At its size, the gap in r²SCAN is typically 20 to 40% too narrow, by our tests, and can be under half the real one."]}, "run_times": {"this_property": ["r²SCAN single point with band energies, 2 runs (14 atoms, 32 k-points): 12 s (bands at 1 k-point) and 27 s (bands at 42 k-points) on 4 vCPUs (AMD EPYC).", "r²SCAN single point with band energies, 4 runs (14 atoms, 32 k-points): from 40 s (bands at 263 k-points) to 43 s (bands at 280 k-points) on 16 vCPUs (AMD EPYC), summing to 2.8 min.", "BoltzTraP2, band interpolation and Boltzmann transport (14 atoms, 6 bands, 545 irreducible k-points): 6 s on 4 vCPUs (AMD EPYC).", "Together these used 47 vCPU-minutes."]}}